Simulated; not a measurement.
{"formula": "MgSiAsP", "space_group": "I2_12_12_1", "property": "point defect", "of": {"defect": "P vacancy"}, "method": {"name": "DD-RSH-CAM supercell at one k-point, with the atoms held where r²SCAN left them after a search in PBEsol, and corrected for its size", "program": "VASP 6.6.1, with our DFT code for the band gap and the permittivities, and pydefect 0.10.1 for the correction", "known_error": "Seven anion vacancies' levels were 0.2 eV from measured ones on average."}, "notes": ["Charges from +3 to −1 were calculated, in a supercell of 48 atoms whose images lie 10.6 Å apart. There, at one mean-value k-point, away from Γ, VASP relaxed 13 defect structures with PBEsol, and then, with r²SCAN, the best at each charge that the defect held. A relaxation stops, often at its first step in the second functional, once it is predicted to gain under 4 meV more in the first or 8 meV in the second, and that gain is counted. One that runs out of steps may have up to 50 meV left. The size correction (after Kumagai and Oba) uses a static permittivity of 10.3 to 10.7 by axis.", "The remaining notes are on the crystal's structure and ground state.", "The gap in r²SCAN is typically 20 to 30% too narrow, by our tests."], "caution": "Some of these results are doubtful; see the notes after them.", "structure": {"cell": {"a": 5.78, "b": 5.853, "c": 10.44}, "sites": [["Mg", "4c", 0, 0.25, 0.1172], ["Si", "4c", 0, 0.25, 0.621], ["As", "4a", 0.2838, 0, 0.25], ["P", "4b", 0.25, 0.5452, 0]], "relaxed_in": "r²SCAN", "starting_structure": "a calculated one, made by putting other elements into a structure from the Materials Project or the Crystallography Open Database and relaxing it with the learned potential PET-OMat"}, "values": {"host_band_gap_eV": 2.03, "stable_charges": [3, 1, 0, -1], "further_charges_may_be_stable": true, "transition_levels": [{"charges": "+3/+1", "above_valence_band_eV": 0.41, "below_conduction_band_eV": 1.61}, {"charges": "+1/0", "above_valence_band_eV": 0.98, "below_conduction_band_eV": 1.05}, {"charges": "0/-1", "above_valence_band_eV": 1.17, "below_conduction_band_eV": 0.86}]}, "ground_state": {"method": "r²SCAN", "program": "our DFT code", "energy_above_hull_meV_per_atom": 5, "magnetic_order": "none"}, "notes_on_the_results": {"notes": ["VASP then ran DD-RSH-CAM on five of the defect's structures and on the perfect cell, with the atoms held. Those are the states that were stable in r²SCAN or might become so, and the hybrid hasn't tested any other charge. The valence-band top is the perfect cell's highest level, moved by r²SCAN's step from its k-point to the true top, and the gap of 2.0 eV is DD-RSH-CAM's by our DFT code. DD-RSH-CAM's share of exact exchange falls from 100% at short range to 12% at long range, which is the inverse of the crystal's electronic permittivity, and is half way between at 0.4 Å.", "As the Fermi level rises through the gap, the defect's charge goes from +3 to +1, then 0, then −1. (+3/+1) lies 0.41 eV above the valence-band top and 1.61 eV below the conduction-band bottom. It takes more than one electron at once, but there the charge +2 lies 0.01 eV higher, so near that a negative U isn't shown. (+1/0) lies 0.98 eV above the valence-band top and 1.05 eV below the conduction-band bottom. (0/−1) lies 1.17 eV above the valence-band top and 0.86 eV below the conduction-band bottom.", "Counting from the valence-band top, the study from r²SCAN's energies, in HSE06's gap of 1.9 eV, has (+3/+1) at 0.24 eV; (+1/0) at 0.85 eV; (0/−1) at 1.11 eV. That puts (+3/+1) 1.65 eV, (+1/0) 1.04 eV and (0/−1) 0.78 eV below HSE06's conduction-band bottom.", "At a charge of +3, its 2 nearest Si (at first 2.26 Å away) move about 0.6 Å outwards, and its 2 nearest Mg (at first 2.56 Å away) move about 0.4 Å outwards. At a charge of +1, its 2 nearest Si (at first 2.26 Å away) move about 0.25 Å inwards, and its 2 nearest Mg (at first 2.56 Å away) move about 0.25 Å outwards. At a charge of 0, with one unpaired electron and 68% of the atoms' spin on two Si and two As, its 2 nearest Si (at first 2.26 Å away) move about 0.05 Å inwards, and its 2 nearest Mg (at first 2.56 Å away) move about 0.25 Å inwards. At a charge of −1, its 2 nearest Si (at first 2.26 Å away) move about 0.1 Å inwards, and its 2 nearest Mg (at first 2.56 Å away) move about 0.35 Å inwards.", "The charge 0 is stable by only 0.09 eV, which is within this method's error, so it may not be stable at all."]}, "run_times": {"this_property": ["Our DFT code, r²SCAN DFPT permittivity and Born charges with their ground state (8 atoms, 96 k-points, further k-points of its own for the field's response): 24 s on 16 vCPUs (AMD EPYC).", "Our DFT code, RPA@r²SCAN dielectric matrix at one q-point with its ground state (8 atoms, 4 k-points, 737 empty bands, 150 eV screening cutoff): 13 s on 16 vCPUs (Intel Xeon).", "Our DFT code, DD-RSH-CAM single point (8 atoms, 4×4×4 k-mesh): 59 s on 16 vCPUs (Intel Xeon Platinum 8124M).", "Our DFT code, DD-RSH-CAM's screened stand-in single point with band energies (8 atoms, 4×4×4 k-mesh, bands at 3 k-points): 63 s on 16 vCPUs (Intel Xeon).", "Our DFT code, r²SCAN single point (8 atoms, 72 k-points): 10 s on 4 vCPUs (AMD EPYC).", "Our DFT code, HSE06 single point with band energies (8 atoms, 4×4×4 k-mesh, bands at 3 k-points): 42 s on 16 vCPUs (AMD EPYC).", "Our DFT code, r²SCAN single point with band energies (8 atoms, 5×5×5 k-mesh, bands at 4 k-points): 11 s on 4 vCPUs (AMD EPYC).", "Our DFT code, r²SCAN DFPT Γ-point phonons, permittivity and Born charges with their ground state (8 atoms, 96 k-points, further k-points of its own for the field's response): 31 s on 16 vCPUs (AMD EPYC).", "pydefect, finite-size charge corrections, 18 runs: 2 s each on 4 vCPUs, summing to 36 s.", "Its runs, timed or not, include those on the perfect crystal, and the semilocal search for the defect's structures."]}}